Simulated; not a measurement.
{"material": "amorphous SiO₂/largely crystalline HfO₂ with an oxide layer of 75% Dy and 25% Sr", "family": "dipole layers between amorphous silica and largely crystalline hafnia", "design": {"dopant": "Dy", "codopant": "Sr", "share": 25}, "added_cations_1e14_per_cm2": {"Dy": 5.44, "Sr": 1.81}, "method": "Learned potentials made this structure. NEP89 quenched the two films, and PET-MAD relaxed them, and then, with every mass set to 25 u, melted the middle of the stack at 5000 K, held it at 3200 K for 4.5 ps, cooled it to 1400 K in 9 ps and then to 100 K, and relaxed it. r²SCAN in our DFT code at 500 eV (PAW, Γ point, dipole correction) then relaxed it for up to 12 steps, towards 0.12 eV/Å. Atoms tagged 0 stayed where the potentials put them, and those tagged 2 moved as one body. The undoped stacks' and crystalline oxides' values were calculated beforehand in our DFT code, with the same PAW files. A threshold shift is the vacuum step of a blank, which is the same stack with a layer of HfO₂, less this stack's. The learned potential is poor for open 4f shells, so it melted Y in place of Dy, and only the DFT relaxation tells the two apart. There Dy is trivalent, with its 4f electrons held in the core, so their levels are left out of the gap.", "check_against_measurements": "This method missed its check: for six elements, differences between mean shifts were 0.32 V off, where 0.25 was allowed and predicting no change gives 0.44. That supports a large change's direction, and not its size. The other quantities are unchecked. Measured with Dy alone, in other stacks: about −0.25 V from a 1 nm cap, of which an unknown share reached the interface (Van Elshocht et al., Journal of Vacuum Science and Technology B 27, 209, 2009). Measured with Sr alone, in other stacks: the most negative of five caps of unknown dose (Kirsch et al., Applied Physics Letters, 2008), whose shifts were 0.25 to 0.6 V in size (Sivasubramani et al., VLSI Symposium 2007).", "limits": "There is no silicon channel, gate metal or fixed charge, and the layer was put at the interface by hand. The potentials have no explicit long-range electrostatics. PET-MAD's energies favour large dipoles more than r²SCAN's do, so it probably exaggerates differences between layers. The slab's free faces can set its gap. The melt's height is fixed by an assumed volume for each oxide, which the added thickness mostly repeats.", "note": "This is one small glass. Its step scatters from glass to glass by 0.6 to 1.2 V, depending on the layer, so only the mean of many is a prediction. A state's shares are as our DFT code divides it among the atoms, and another division would give other shares.", "caution": "Some of these results are doubtful; see the notes after them.", "zero_of_the_shifts": "The blank only adds HfO₂ to HfO₂, which should shift nothing, yet its vacuum step lies 0.26 ± 0.05 V from that of the stack with no layer, for an unknown cause. So the zero of these shifts is unsure by about that much, and those from the blank were mostly more negative than the measured ones.", "threshold_shift_of_all_cells_V": {"mean": -0.654, "standard_error": 0.077, "cells": 128, "mean_from_the_stack_with_no_layer": -0.39}, "r2SCAN": {"vacuum_step_hafnia_less_silica_eV": -1.857, "slab_gap_eV": 3.585, "highest_filled_state_shares": {"O": 0.96, "Si": 0.03, "Hf": 0.0, "Dy": 0.01, "Sr": 0.0}, "lowest_empty_state_shares": {"O": 0.47, "Si": 0.0, "Hf": 0.49, "Dy": 0.03, "Sr": 0.01}, "threshold_shift_V": 0.581, "largest_force_left_eV_per_angstrom": 0.151, "dopants": {"Dy": {"effective_coordination_number": 5.35, "oxygen_bond_angstrom": 2.261, "share_of_its_oxygens_on_Si": 0.59, "share_of_its_oxygens_on_Hf": 0.48}, "Sr": {"effective_coordination_number": 4.72, "oxygen_bond_angstrom": 2.484, "share_of_its_oxygens_on_Si": 0.82, "share_of_its_oxygens_on_Hf": 0.09}}, "Si_O_Si_bridges": 40, "oxygens_on_one_Si": 16, "O_O_bonds": 0}, "structure_from_the_learned_potentials": {"cell_angstrom": [10.5, 10.5, 29.0], "elements": "O O O O O O Si O Si Si Si O O O O O Si Si Si O O O O O O Si Si Si O O O Si O O O O Si O O O O Si O O O O Si Si O O Si Si O O Si O O O O O Si Si Si Si O O O Si O O O Si O O Hf O O Hf Hf Hf O O O Hf O O O O Hf O O O Hf O O Hf O O O O Hf O Hf O O Hf O O O O O O Hf Hf Hf O Hf Hf O O O Hf Hf O Hf O O O Hf O Hf O O O O O O O O Hf Hf O O Hf O Dy O O Sr Dy O Dy Dy O O O Dy O O O O Dy Sr", "tags": "0100011001001011101011011001110111101000011011110111000011000001101010102222111211211221221221212221112212222111221111111222111212112121212222111111111111111111111", "positions_angstrom": [[2.609, 7.785, 8.2], [7.349, 6.586, 12.457], [5.663, 5.964, 8.417], [4.306, 8.141, 6.252], [8.296, 1.01, 6.088], [6.597, 8.813, 11.281], [10.206, 0.469, 12.37], [8.242, 5.737, 7.412], [5.286, 4.387, 8.35], [10.484, 3.219, 13.662], [10.488, 8.053, 6.366], [6.395, 3.799, 7.341], [4.024, 2.51, 11.738], [2.153, 3.563, 5.632], [5.58, 3.68, 9.841], [1.301, 9.875, 9.314], [1.499, 4.911, 11.675], [8.825, 5.439, 5.925], [1.287, 8.268, 8.993], [3.838, 4.085, 7.689], [3.694, 1.304, 8.931], [0.027, 5.741, 11.745], [0.274, 1.742, 5.921], [9.207, 4.169, 13.974], [5.981, 10.457, 13.327], [6.728, 1.001, 6.418], [0.624, 3.317, 6.166], [7.177, 8.3, 16.456], [7.65, 6.819, 9.787], [9.718, 0.294, 10.785], [6.477, 1.127, 8.046], [5.14, 0.67, 8.883], [9.732, 2.054, 12.787], [5.656, 0.945, 10.44], [6.693, 2.646, 12.152], [6.797, 8.0, 7.436], [0.511, 3.434, 9.328], [1.538, 8.068, 5.848], [9.853, 0.628, 8.116], [2.889, 5.972, 6.176], [6.051, 10.086, 5.994], [0.155, 7.37, 11.709], [9.538, 3.575, 9.83], [4.785, 4.361, 5.272], [1.606, 4.329, 10.167], [1.058, 1.876, 9.694], [5.473, 2.502, 11.07], [0.149, 0.54, 9.488], [9.567, 6.902, 5.628], [1.232, 3.753, 12.805], [5.478, 9.28, 12.401], [7.677, 7.632, 11.204], [9.976, 4.324, 5.596], [4.895, 9.647, 8.316], [7.15, 6.618, 8.229], [6.222, 2.207, 5.435], [0.801, 7.882, 13.083], [1.163, 7.632, 10.457], [7.487, 4.775, 5.162], [0.604, 3.731, 7.72], [3.409, 4.463, 6.154], [5.507, 8.925, 6.998], [6.265, 3.812, 5.721], [6.473, 6.789, 13.87], [3.946, 9.393, 11.903], [0.049, 7.833, 8.017], [0.538, 2.819, 15.163], [2.859, 7.511, 6.616], [9.218, 8.041, 11.405], [9.984, 9.557, 6.016], [10.381, 7.651, 19.746], [9.77, 0.587, 6.509], [8.859, 3.672, 21.823], [1.866, 8.923, 21.83], [7.11, 10.336, 22.309], [3.61, 1.277, 23.838], [5.868, 7.605, 17.229], [3.622, 0.949, 18.554], [2.0, 3.6, 19.803], [5.361, 2.424, 23.411], [8.856, 0.094, 18.273], [7.095, 10.095, 20.211], [3.615, 8.968, 23.789], [0.158, 1.041, 18.586], [8.416, 7.813, 17.496], [1.863, 6.201, 22.021], [7.112, 6.527, 23.833], [1.474, 7.607, 17.842], [7.111, 5.086, 22.307], [1.862, 3.673, 21.826], [3.661, 2.289, 19.973], [5.364, 3.67, 21.825], [3.611, 10.336, 22.312], [5.248, 5.035, 18.149], [8.861, 8.921, 21.827], [7.031, 6.076, 18.344], [0.113, 6.527, 23.835], [5.36, 0.949, 22.023], [7.112, 1.278, 23.833], [1.957, 2.359, 17.939], [0.23, 6.095, 18.504], [3.367, 4.559, 15.974], [8.86, 2.424, 23.408], [3.613, 3.718, 23.783], [7.242, 5.137, 16.547], [1.864, 7.672, 23.413], [1.862, 0.95, 22.022], [0.111, 1.278, 23.836], [3.613, 6.525, 23.834], [9.612, 2.67, 17.819], [7.036, 7.627, 19.721], [3.646, 4.752, 20.254], [0.112, 10.338, 22.311], [3.612, 5.086, 22.307], [8.725, 8.964, 19.624], [7.214, 2.226, 15.922], [5.32, 3.607, 19.623], [1.674, 3.864, 16.511], [7.036, 4.804, 20.119], [0.241, 5.364, 16.451], [0.182, 2.321, 20.072], [5.362, 7.673, 23.409], [1.862, 2.424, 23.411], [0.111, 8.969, 23.786], [5.377, 8.868, 19.704], [3.577, 10.123, 20.173], [7.218, 2.411, 19.206], [8.861, 0.948, 22.021], [1.824, 8.757, 19.562], [5.36, 8.921, 21.824], [6.958, 1.023, 17.607], [3.695, 7.8, 19.206], [5.362, 6.198, 22.018], [2.727, 7.523, 15.33], [7.109, 8.969, 23.783], [0.108, 10.109, 20.122], [7.112, 3.72, 23.785], [5.31, 10.323, 18.238], [0.109, 3.72, 23.782], [0.111, 5.088, 22.308], [8.862, 7.673, 23.412], [8.862, 6.2, 22.021], [1.865, 10.329, 18.212], [8.896, 3.505, 19.676], [0.238, 4.85, 20.164], [3.501, 6.731, 17.166], [5.336, 7.892, 13.385], [8.9, 5.16, 18.449], [8.253, 4.367, 11.506], [8.939, 3.979, 16.155], [7.129, 9.904, 16.316], [5.521, 4.009, 16.021], [2.943, 0.861, 10.983], [1.289, 0.36, 12.394], [2.696, 5.842, 12.126], [1.959, 4.983, 18.273], [7.558, 1.211, 13.718], [5.78, 5.454, 14.355], [7.414, 7.579, 14.989], [9.197, 10.251, 13.408], [5.056, 2.306, 17.737], [3.026, 7.627, 13.185], [0.302, 7.843, 15.411]]}, "structure_after_r2SCAN": {"cell_angstrom": [10.5, 10.5, 29.0], "elements": "O O O O O O Si O Si Si Si O O O O O Si Si Si O O O O O O Si Si Si O O O Si O O O O Si O O O O Si O O O O Si Si O O Si Si O O Si O O O O O Si Si Si Si O O O Si O O O Si O O Hf O O Hf Hf Hf O O O Hf O O O O Hf O O O Hf O O Hf O O O O Hf O Hf O O Hf O O O O O O Hf Hf Hf O Hf Hf O O O Hf Hf O Hf O O O Hf O Hf O O O O O O O O Hf Hf O O Hf O Dy O O Sr Dy O Dy Dy O O O Dy O O O O Dy Sr", "tags": "0100011001001011101011011001110111101000011011110111000011000001101010102222111211211221221221212221112212222111221111111222111212112121212222111111111111111111111", "positions_angstrom": [[2.609, 7.785, 8.2], [7.46, 6.897, 12.279], [5.663, 5.964, 8.417], [4.306, 8.141, 6.252], [8.296, 1.01, 6.088], [6.683, 9.04, 10.883], [10.21, 0.492, 12.361], [8.242, 5.737, 7.412], [5.286, 4.387, 8.35], [10.324, 3.344, 13.367], [10.488, 8.053, 6.366], [6.395, 3.799, 7.341], [4.048, 2.594, 11.745], [2.153, 3.563, 5.632], [5.61, 3.706, 9.834], [1.318, 9.925, 9.254], [1.453, 5.007, 11.526], [8.825, 5.439, 5.925], [1.303, 8.317, 8.958], [3.838, 4.085, 7.689], [3.712, 1.375, 8.872], [-0.018, 5.838, 11.531], [0.274, 1.742, 5.921], [9.066, 4.338, 13.489], [5.955, 10.597, 12.975], [6.728, 1.001, 6.418], [0.624, 3.317, 6.166], [6.954, 8.912, 15.965], [7.704, 6.82, 9.731], [9.768, 0.299, 10.783], [6.477, 1.127, 8.046], [5.13, 0.676, 8.859], [9.647, 2.039, 12.692], [5.647, 0.991, 10.414], [6.717, 2.722, 12.105], [6.797, 8.0, 7.436], [0.492, 3.467, 9.308], [1.538, 8.068, 5.848], [9.853, 0.628, 8.116], [2.889, 5.972, 6.176], [6.051, 10.086, 5.994], [0.128, 7.452, 11.571], [9.534, 3.572, 9.852], [4.785, 4.361, 5.272], [1.617, 4.405, 10.036], [1.045, 1.911, 9.689], [5.491, 2.542, 11.066], [0.155, 0.56, 9.468], [9.567, 6.902, 5.628], [1.141, 3.772, 12.555], [5.466, 9.544, 11.905], [7.752, 7.854, 10.987], [9.976, 4.324, 5.596], [4.895, 9.647, 8.316], [7.15, 6.618, 8.229], [6.222, 2.207, 5.435], [0.722, 7.969, 12.943], [1.29, 7.727, 10.449], [7.487, 4.775, 5.162], [0.604, 3.731, 7.72], [3.409, 4.463, 6.154], [5.507, 8.925, 6.998], [6.265, 3.812, 5.721], [6.345, 7.128, 13.467], [3.919, 9.63, 11.417], [0.049, 7.833, 8.017], [0.318, 3.114, 14.91], [2.859, 7.511, 6.616], [9.302, 8.235, 11.096], [9.984, 9.557, 6.016], [10.209, 8.28, 19.087], [9.77, 0.587, 6.509], [8.657, 4.308, 21.182], [1.664, 9.559, 21.189], [6.908, 10.973, 21.667], [3.408, 1.913, 23.196], [5.654, 8.301, 16.842], [3.398, 1.562, 17.956], [1.798, 4.22, 19.181], [5.159, 3.06, 22.77], [8.704, 0.682, 17.648], [6.882, 10.751, 19.487], [3.413, 9.604, 23.147], [-0.034, 1.675, 17.993], [8.191, 8.452, 16.997], [1.661, 6.837, 21.379], [6.91, 7.164, 23.191], [1.335, 8.203, 17.212], [6.909, 5.723, 21.666], [1.66, 4.309, 21.185], [3.435, 2.896, 19.397], [5.163, 4.306, 21.183], [3.409, 10.972, 21.67], [5.031, 5.644, 17.562], [8.659, 9.557, 21.185], [6.831, 6.665, 17.793], [-0.089, 7.164, 23.194], [5.158, 1.586, 21.382], [6.91, 1.914, 23.192], [1.753, 2.975, 17.378], [0.051, 6.708, 17.825], [3.216, 5.123, 15.404], [8.659, 3.061, 22.767], [3.411, 4.355, 23.141], [7.008, 5.677, 16.03], [1.662, 8.308, 22.771], [1.66, 1.587, 21.381], [-0.091, 1.915, 23.194], [3.412, 7.162, 23.192], [9.341, 3.273, 17.306], [6.858, 8.228, 19.207], [3.436, 5.383, 19.622], [-0.09, 10.974, 21.67], [3.41, 5.723, 21.665], [8.54, 9.544, 18.993], [7.043, 2.726, 15.526], [5.094, 4.21, 19.02], [1.508, 4.464, 15.917], [6.833, 5.429, 19.509], [0.047, 5.871, 15.854], [-0.007, 2.946, 19.491], [5.16, 8.309, 22.767], [1.66, 3.06, 22.769], [-0.091, 9.605, 23.145], [5.184, 9.432, 19.04], [3.352, 10.74, 19.533], [7.004, 3.036, 18.702], [8.66, 1.584, 21.379], [1.629, 9.372, 18.93], [5.158, 9.558, 21.182], [6.766, 1.583, 17.216], [3.476, 8.382, 18.677], [5.16, 6.835, 21.377], [2.868, 8.193, 14.834], [6.907, 9.606, 23.142], [-0.07, 10.74, 19.503], [6.91, 4.357, 23.143], [5.065, 10.916, 17.602], [-0.093, 4.356, 23.14], [-0.09, 5.724, 21.667], [8.66, 8.309, 22.77], [8.661, 6.836, 21.379], [1.643, 10.92, 17.53], [8.709, 4.148, 19.074], [0.049, 5.492, 19.519], [3.379, 7.254, 16.659], [5.24, 8.102, 12.773], [8.71, 5.807, 17.852], [8.029, 4.567, 11.217], [8.727, 4.542, 15.624], [6.966, 10.506, 15.728], [5.329, 4.454, 15.484], [2.869, 1.069, 10.9], [1.299, 0.374, 12.489], [2.637, 5.899, 12.06], [1.786, 5.596, 17.647], [7.5, 1.269, 13.693], [5.656, 5.756, 13.804], [7.076, 8.05, 14.6], [9.281, 10.263, 13.47], [4.854, 2.912, 17.238], [2.963, 7.892, 12.712], [0.574, 9.128, 14.956]]}, "notes_on_the_results": {"known_limit": "Where our DFT code holds a lanthanide's 4f shell in the core, it uses pslibrary's PAW files with an added f projector. That projector was set by agreement with VASP, so a repeat in VASP isn't wholly independent. "}, "run_times": ["melt and quench of 2 cells with the learned potential PET-MAD, 64 runs (163 atoms): 3,008 to 5,317 s each on 4 vCPUs (AMD EPYC, Intel Xeon).", "r²SCAN relaxation in our DFT code, 128 runs (163 atoms): 132 to 800 s each on 16 vCPUs (AMD EPYC, Intel Xeon).", "HSE06 single point in our DFT code, 4 runs (163 atoms): 485 to 1,202 s each on 16 vCPUs (AMD EPYC, Intel Xeon)."]}